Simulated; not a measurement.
{"formula": "Ni12CuGe3", "space_group": "P4/mmm", "property": "relaxed structure and formation energy", "method": {"name": "r²SCAN", "program": "dft", "known_error": "On magnetic metals in our tests, it missed measured formation enthalpies by 0.08 eV per atom and volumes by 2% on average. Its competing phases and elements may have used any of our builds. Put on one zero, their energies agreed within 0.13 meV per atom in nine of ten, but about one magnetic run in fifty ended in another state."}, "notes": ["A learned potential took the relaxation's first steps, and DFT finished it. No distortion of lower symmetry was looked for, except any that an order of spins or orbitals brings, so the crystal may be unstable against one.", "The hull is built from a list of measured and predicted phases of these elements, in the same method. Most of those were relaxed by a learned potential and then loosely by DFT, which in a few left the potential's cell as it was.", "In our tests the cohesive energies of 22 transition metals missed by 0.4 eV per atom on average, and a compound carries its elements' errors in proportion.", "The states at the Fermi level are averaged over about 0.1 eV.", "A label such as Ni1 counts that element's sites, in the structure's order.", "The formation energy is relative to ferromagnetic fcc Ni, fcc Cu and diamond Ge.", "Our list of phases has no other structure of this formula, so none was compared.", "r²SCAN can give a metal moments that are too large, or that the real one lacks, and can choose the wrong order."], "caution": "Some of these results are doubtful; see the notes after them.", "values": {"formation_energy_eV_per_atom": -0.156, "energy_above_hull_meV_per_atom": 27, "cohesive_energy_eV_per_atom": 4.62, "band_gap_eV": 0.0, "states_at_fermi_level_per_eV_per_atom": 0.77, "unenhanced_sommerfeld_coefficient_mJ_per_K2_per_mol_of_atoms": 1.82, "density_g_per_cm3": 9.33, "volume_Å3_per_atom": 10.97, "magnetic_order": "ferromagnetic", "kind_of_order_is_decided_in_this_method": false, "net_moment_μB_per_formula_unit": 3.28, "dimensions_of_bonding": 3, "is_polar": false, "nearest_neighbours_Å": {"Ni–Ge": 2.47, "Ni–Cu": 2.48, "Ni–Ni": 2.48}, "neighbours": {"Ni1": "8 Ni at 2.48 Å and 4 Cu at 2.50 Å [cuboctahedron]", "Ni2, Ni3 and Ni5": "4 Ge at 2.50 to 2.52 Å and 8 Ni at 2.48 to 2.51 Å [cuboctahedron]", "Ni4": "2 Ge at 2.47 Å, 8 Ni (2 at 2.48, 4 at 2.50 and 2 at 2.51 Å) and 2 Cu at 2.48 Å [cuboctahedron]", "Cu": "12 Ni (8 at 2.48 and 4 at 2.50 Å) [cuboctahedron]", "Ge1 and Ge2": "12 Ni at 2.47 to 2.52 Å [cuboctahedron]"}, "shortest_distances_of_other_pairs_Å": {"Cu–Ge": 3.46, "Cu–Cu": 3.53, "Ge–Ge": 3.53}, "lowest_mixture_of_other_formulas": [{"formula": "Ni3Ge", "space_group": "Pm-3m", "share_of_atoms": 0.75, "formation_energy_eV_per_atom": -0.244, "structure_is_from": "the Materials Project"}, {"formula": "Ni", "share_of_atoms": 0.188}, {"formula": "Cu", "share_of_atoms": 0.062}], "energy_above_that_mixture_meV_per_atom": 27}, "structure": {"cell": {"a": 3.53, "c": 14.079}, "sites": [["Ni", "1a", 0, 0, 0], ["Ni", "1b", 0, 0, 0.5], ["Ni", "2g", 0, 0, 0.2504], ["Ni", "4i", 0, 0.5, 0.1235], ["Ni", "4i", 0, 0.5, 0.3742], ["Cu", "1c", 0.5, 0.5, 0], ["Ge", "1d", 0.5, 0.5, 0.5], ["Ge", "2h", 0.5, 0.5, 0.2461]], "relaxed_in": "r²SCAN", "before_relaxation": {"source": "a calculated one from the Alexandria database", "space_group": "P4/mmm", "cell": {"a": 3.574, "c": 14.234}, "sites": [["Ni", "1a", 0, 0, 0], ["Ni", "1b", 0, 0, 0.5], ["Ni", "2g", 0, 0, 0.2504], ["Ni", "4i", 0, 0.5, 0.1239], ["Ni", "4i", 0, 0.5, 0.3744], ["Cu", "1c", 0.5, 0.5, 0], ["Ge", "1d", 0.5, 0.5, 0.5], ["Ge", "2h", 0.5, 0.5, 0.2465]]}}, "notes_on_the_results": {"notes": ["The relaxed crystal is itself among the listed phases, one from Alexandria.", "The magnetic order is undecided, since the lowest states are too close to rank with confidence."]}, "run_times": {"relaxation_and_ground_state": ["The learned potential PET-OMat, first guess at the structure, which DFT may not use (16 atoms): 12 s on 4 vCPUs (Intel Xeon).", "r²SCAN single point, 9 runs: from 14 s (16 atoms, 196 k-points, light settings) to 3.0 min (16 atoms, 1,352 k-points, spin-polarised) on 4 vCPUs, summing to 8.9 min.", "r²SCAN single point, 3 runs (spin-polarised): from 23 s (32 atoms, 98 k-points, light settings) to 3.3 min (32 atoms, 676 k-points) on 16 vCPUs, summing to 4.5 min.", "r²SCAN relaxation (16 atoms, 256 k-points, spin-polarised, 6 steps): 19 s on 16 vCPUs (AMD EPYC).", "r²SCAN single point, with its SCF unconverged, 11 runs (spin-polarised, light settings): from 2.5 min (16 atoms, 196 k-points) to 58 min (32 atoms, 100 k-points) on 4 vCPUs, summing to 2.6 h.", "r²SCAN single point, 5 runs (spin-polarised, light settings): from 58 s (16 atoms, 196 k-points) to 2.2 min (32 atoms, 100 k-points) on one H100 GPU, summing to 8.3 min.", "r²SCAN single point, 12 runs (spin-polarised, light settings): from 75 s (16 atoms, 196 k-points) to 56 min (32 atoms, 128 k-points) on 4 vCPUs, summing to 2.0 h.", "r²SCAN single point, 17 runs (spin-polarised, light settings): from 81 s (16 atoms, 196 k-points) to 14 min (32 atoms, 100 k-points) on 16 vCPUs, summing to 1.8 h.", "r²SCAN single point with band energies (16 atoms, 1,352 k-points, bands at 141 k-points, spin-polarised): 57 s on 16 vCPUs (AMD EPYC).", "Together these used 49 vCPU-hours and 8.3 min of an H100."]}}